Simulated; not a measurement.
{"series": "Capture at the levels of B_Si–B_Si in 4H-SiC", "what_changes": "the charge", "about": "These values are gathered from the members' own records, and the series may have further members that aren't given here. A pair of members is compared in the methods that have both. The methods disagree on it if two put it in opposite orders, each by more than any stated margin, and it's otherwise too close to tell if one is within that margin. Signs are counted likewise. A percentage is null where the mean size is within the margin. Agreement between methods doesn't show that they're right.", "quantities": [{"quantity": "the level above the valence band, in eV", "methods_and_checks": ["DFT, in supercells of 120 to 224 sites, with the screened hybrid HSE06, r²SCAN with 1/ε∞ of exact exchange (DD-r²SCAN), the middle-range hybrid HISS and plain r²SCAN. Each has its own band edges and its own curves, along the line between the two charges' minima. A small v is a vacancy. HSE06's levels passed their lab check, missing 55 measured ones, mostly in Si, Ge and GaN, by 0.13 eV on average (10% of the gap), while HISS's and r²SCAN's failed it. HSE06's differences within a host missed by 0.14 eV, nearly their own mean size, its only three in oxides were about 0.4 eV too shallow, and no gate oxide or silicon nitride was checked."], "members": [{"member": "(0/-1)", "note": "It lies on the hexagonal site of Si and the hexagonal site of Si.", "HSE06": 0.95, "DD-r²SCAN": 0.98, "HISS": 1.12, "r²SCAN": 0.58}, {"member": "(-1/-2)", "note": "It lies on the hexagonal site of Si and the hexagonal site of Si. Its own record has further notes.", "HSE06": 1.12, "DD-r²SCAN": 1.34, "HISS": 1.52, "r²SCAN": 0.82}], "agreement": {"margin": 0.03, "all methods": {"on_each_member's_sign": {"disagree": 0}, "on_each_pair's_order": {"disagree": 0}}, "DD-r²SCAN against HSE06": {"on_each_member's_sign": {"disagree": 0}, "on_each_pair's_order": {"disagree": 0}, "mean_difference": 0.125, "mean_absolute_difference_as_percent_of_the_mean_size": 12.1, "mean_absolute_difference_in_changes_between_members_as_percent_of_their_mean_size": 111.8}, "HISS against HSE06": {"on_each_member's_sign": {"disagree": 0}, "on_each_pair's_order": {"disagree": 0}, "mean_difference": 0.285, "mean_absolute_difference_as_percent_of_the_mean_size": 27.5, "mean_absolute_difference_in_changes_between_members_as_percent_of_their_mean_size": 135.3}, "r²SCAN against HSE06": {"on_each_member's_sign": {"disagree": 0}, "on_each_pair's_order": {"disagree": 0}, "mean_difference": -0.335, "mean_absolute_difference_as_percent_of_the_mean_size": 32.4, "mean_absolute_difference_in_changes_between_members_as_percent_of_their_mean_size": 41.2}}}, {"quantity": "the mean of the two charges' relaxation energies, in eV", "methods_and_checks": ["DFT, in supercells of 120 to 224 sites, with the screened hybrid HSE06, r²SCAN with 1/ε∞ of exact exchange (DD-r²SCAN), the middle-range hybrid HISS and plain r²SCAN. Each has its own band edges and its own curves, along the line between the two charges' minima. A small v is a vacancy. These missed their lab check: 20 in HSE06, mostly in GaN, were too large by 0.17 eV on average (53% of their mean), as an offset and not a factor, though changes within a host were good to 28%."], "members": [{"member": "(0/-1)", "note": "It lies on the hexagonal site of Si and the hexagonal site of Si.", "HSE06": 0.6, "DD-r²SCAN": 0.57, "HISS": 0.75, "r²SCAN": 0.41}, {"member": "(-1/-2)", "note": "It lies on the hexagonal site of Si and the hexagonal site of Si. Its own record has further notes. r²SCAN's rests on an extended curve.", "HSE06": 0.96, "DD-r²SCAN": 1.01, "HISS": 1.23, "r²SCAN": 0.93}], "agreement": {"margin": 0.03, "all methods": {"on_each_member's_sign": {"disagree": 0}, "on_each_pair's_order": {"disagree": 0}}, "DD-r²SCAN against HSE06": {"on_each_member's_sign": {"disagree": 0}, "on_each_pair's_order": {"disagree": 0}, "mean_difference": 0.01, "mean_absolute_difference_as_percent_of_the_mean_size": 5.1, "mean_absolute_difference_in_changes_between_members_as_percent_of_their_mean_size": 22.2}, "HISS against HSE06": {"on_each_member's_sign": {"disagree": 0}, "on_each_pair's_order": {"disagree": 0}, "mean_difference": 0.21, "mean_absolute_difference_as_percent_of_the_mean_size": 26.9, "mean_absolute_difference_in_changes_between_members_as_percent_of_their_mean_size": 33.3}, "r²SCAN against HSE06": {"on_each_member's_sign": {"disagree": 0}, "on_each_pair's_order": {"disagree": 0}, "mean_difference": -0.11, "mean_absolute_difference_as_percent_of_the_mean_size": 14.1, "mean_absolute_difference_in_changes_between_members_as_percent_of_their_mean_size": 44.4}}}, {"quantity": "the classical barrier to capturing an electron, in eV, where the level is in the gap and the curves give one under 2.5", "methods_and_checks": ["DFT, in supercells of 120 to 224 sites, with the screened hybrid HSE06, r²SCAN with 1/ε∞ of exact exchange (DD-r²SCAN), the middle-range hybrid HISS and plain r²SCAN. Each has its own band edges and its own curves, along the line between the two charges' minima. A small v is a vacancy. These missed their lab check: half of 16 in HSE06 were 0.12 to 2.3 eV where the measured activation energy is under 0.09, so a high one doesn't show that the real capture is slow."], "members": [{"member": "(0/-1)", "note": "It lies on the hexagonal site of Si and the hexagonal site of Si. HSE06's, DD-r²SCAN's, HISS's and r²SCAN's rest on an extended curve."}, {"member": "(-1/-2)", "note": "It lies on the hexagonal site of Si and the hexagonal site of Si. Its own record has further notes."}]}]}